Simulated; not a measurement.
{"formula": "CaPdIn6", "space_group": "P4/mmm", "property": "electric field gradients and quadrupole couplings", "method": {"name": "r²SCAN", "program": "our DFT code", "known_error": "In our tests on 74 crystals, 83 quadrupole couplings of various elements lay typically 10% from the measured ones, and within 25% four times in five, though small ones can be far off."}, "notes": ["The gradients are for atoms at rest. Vzz is the tensor's principal value of largest size. A coupling is the size of eQVzz/h, for the isotope's tabulated quadrupole moment Q (Stone, IAEA, INDC(NDS)-0833, 2021). A site's number counts its element's sites in the structure's order.", "Spin–orbit coupling is left out, which can move the gradients at and beside In. In our tests it moved some heavy elements' by next to nothing, and Bi's in Bi₂Se₃ by over half.", "The gradient at Pd is what is left of large parts that cancel. In our repeats of gradients over 0.3 × 10²¹ V/m² that passed our other checks, our DFT code's and VASP's sizes differed by over a quarter at 3 of 36 sites of Pd and 12 of 55 of Pt."], "caution": "Some of these results are doubtful; see the notes after them.", "values": {"sites": {"Ca": {"Vzz_1e21_V_per_m2": 1.37, "asymmetry": 0.0, "isotope": "43Ca", "quadrupole_coupling_size_MHz": 1.35, "highest_NQR_line_MHz": 0.289}, "Pd": {"Vzz_1e21_V_per_m2": -0.91, "asymmetry": 0.0, "isotope": "105Pd", "quadrupole_coupling_size_MHz": 14.6, "highest_NQR_line_MHz": 4.37}, "In1": {"Vzz_1e21_V_per_m2": -1.22, "asymmetry": 0.0, "Vzz_axis": "along c (towards a neighbouring In)", "isotope": "115In", "quadrupole_coupling_size_MHz": 22.7, "highest_NQR_line_MHz": 3.79}, "In2": {"Vzz_1e21_V_per_m2": 7.18, "asymmetry": 0.22, "Vzz_axis": "at right angles to c", "isotope": "115In", "quadrupole_coupling_size_MHz": 134, "highest_NQR_line_MHz": 22.3}}}, "structure": {"cell": {"a": 4.59, "c": 9.599}, "sites": [["Ca", "1a", 0, 0, 0], ["Pd", "1b", 0, 0, 0.5], ["In", "2h", 0.5, 0.5, 0.1432], ["In", "4i", 0, 0.5, 0.3362]], "relaxed_in": "r²SCAN", "starting_structure": "a calculated one from the Alexandria database"}, "ground_state": {"method": "r²SCAN", "program": "our DFT code", "energy_above_hull_meV_per_atom": 40, "magnetic_order": "none"}, "notes_on_the_results": {"notes": ["At In1, a coarser mesh of k-points changes the gradient by 12%.", "By Löwdin's projections, In1's p orbital along the axis of Vzz holds 0.77 electrons, and the two across it 0.80 each on average; In2's p orbital along the axis of Vzz holds 0.57 electrons, and the two across it 0.71 each on average. These counts move charge from anions to cations, so they compare only between sites with like neighbours, and to about 0.03 electron. In our tests an imbalance of under 0.2 electron followed the gradient poorly.", "At Ca and Pd, a coarser mesh of k-points may change the gradient by up to a quarter, or by 0.04 × 10²¹ V/m² where it is small."]}, "run_times": {"this_property": ["Our DFT code, r²SCAN single point with electric field gradients (8 atoms, 1,960 k-points): 12 s on 16 vCPUs (AMD EPYC).", "Our DFT code, r²SCAN single point with electric field gradients (8 atoms, 968 k-points): 20 s on 4 vCPUs (AMD EPYC).", "Our DFT code, r²SCAN single point (8 atoms, 432 k-points): 16 s on 4 vCPUs (AMD EPYC).", "Together these used 5.6 vCPU-minutes."]}}